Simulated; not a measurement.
{"formula": "LaMgPt2P2", "space_group": "P-3m1", "property": "electric field gradients and quadrupole couplings", "method": {"name": "r²SCAN", "program": "dft", "known_error": "In our tests on 74 crystals, 83 quadrupole couplings of various elements lay typically 10% from the measured ones, and within 25% four times in five, though small ones can be far off."}, "notes": ["The gradients are for atoms at rest. Vzz is the tensor's principal value of largest size. A coupling is the size of eQVzz/h, for the isotope's tabulated quadrupole moment Q (Stone, IAEA, INDC(NDS)-0833, 2021).", "Spin–orbit coupling is left out, which can move the gradients at and beside Pt. In our tests it moved some heavy elements' by next to nothing, and Bi's in Bi₂Se₃ by over half."], "caution": "Some of these results are doubtful; see the notes after them.", "structure": {"cell": {"a": 4.095, "c": 7.788}, "sites": [["La", "1a", 0, 0, 0], ["Mg", "1b", 0, 0, 0.5], ["Pt", "2d", "1/3", "2/3", 0.2873], ["P", "2d", "1/3", "2/3", 0.7421]], "relaxed_in": "r²SCAN", "starting_structure": "a calculated one from the Alexandria database"}, "values": {"sites": {"La": {"Vzz_1e21_V_per_m2": -0.62, "asymmetry": 0.0, "Vzz_axis": "along c", "isotope": "139La", "quadrupole_coupling_size_MHz": 3.08, "highest_NQR_line_MHz": 0.661}, "Mg": {"Vzz_1e21_V_per_m2": 0.09, "asymmetry": 0.0, "isotope": "25Mg", "quadrupole_coupling_size_MHz": 0.432, "highest_NQR_line_MHz": 0.13}, "Pt": {"Vzz_1e21_V_per_m2": null}, "P": {"Vzz_1e21_V_per_m2": -2.72, "asymmetry": 0.0}}}, "ground_state": {"method": "r²SCAN", "program": "dft", "energy_above_hull_meV_per_atom": 45, "magnetic_order": "none"}, "notes_on_the_results": {"notes": ["In 10²¹ V/m², Vzz comes out as +35.0 (asymmetry 0.00) at Pt. That isn't given as a value, since it's what is left of large parts that cancel, on which our codes have disagreed.", "At La, a coarser mesh of k-points changes the gradient by 6%.", "At Mg and P, a coarser mesh of k-points may change the gradient by up to a quarter, or by 0.04 × 10²¹ V/m² where it is small."]}, "run_times": {"this_property": ["r²SCAN single point with electric field gradients (6 atoms, 4,400 k-points): 18 s on 16 vCPUs (AMD EPYC).", "r²SCAN single point with electric field gradients (6 atoms, 1,944 k-points): 20 s on 4 vCPUs (AMD EPYC).", "Together these used 6.1 vCPU-minutes."]}}